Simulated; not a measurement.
{"formula": "Y2Hf2O7", "space_group": "Fd-3m", "property": "surface energy and band edges", "of": {"face": "(2 1 1)", "terminations": ["half a plane of YHfO, with O at 0.31 Å beneath it as cut", "half a plane of YHfO, with O at 0.31 Å beneath it as cut"]}, "method": {"name": "r²SCAN on a slab, with HSE06 for the band edges that are marked so", "program": "dft", "known_error": "In our tests on ten faces, ionisation energies were on average 0.4 eV off in HSE06 and 0.8 in r²SCAN, and up to 1.1 and 1.7 too low (MgO), and seven faces' affinities 0.3 and 0.4 eV off on average, and up to 0.9 and 1.2; the surface energy is untested."}, "notes": ["The band edges are the crystal's own, and leave out the face's states in the gap, which either side may hold.", "The cut leaves half of one plane on each side, and a face that ends in a whole plane can have very different values.", "The cut breaks 14.9 Y–O (2.26 to 2.51 Å) and 7.5 Hf–O (2.07 Å) bonds per nm², for the two new faces together.", "The slab's two sides end in the same planes, but their atoms may lie differently, so its energy and stress are their means, and any pair of numbers has one for each.", "The slab is bare and stoichiometric. A learned potential (PET-OMat) chose its cut and starting positions, from which r²SCAN relaxed it, with its middle held. A reconstruction may have been missed.", "The values leave out spin–orbit coupling.", "The remaining notes are on the crystal's structure and ground state.", "The gap in r²SCAN is typically 20 to 30% too narrow, by our tests."], "caution": "Some of these results are doubtful; see the notes after them.", "structure": {"origin_choice": 2, "cell": {"a": 10.457}, "sites": [["Y", "16c", 0, 0, 0], ["Hf", "16d", 0.5, 0.5, 0.5], ["O", "8a", 0.125, 0.125, 0.125], ["O", "48f", 0.4117, 0.125, 0.125]], "relaxed_in": "r²SCAN", "starting_structure": "a calculated one from the Materials Project", "slab": {"atoms": 176, "thickness_A": 17.1, "surface_cell": {"a": 7.39, "b": 18.11, "gamma": 90.0}}}, "values": {"mean_surface_energy_J_per_m2": 1.6, "ionisation_energy_eV": [5.16, 5.01], "electron_affinity_eV": [1.4, 1.25], "ionisation_energy_hse06_eV": [5.85, 5.71], "electron_affinity_hse06_eV": [1.05, 0.91], "filled_surface_states_above_valence_top_eV": 0.59, "empty_surface_states_below_conduction_bottom_eV": 1.44, "mean_tensile_surface_stress_averaged_over_directions_N_per_m": 0.9, "outer_atoms_move_out_from_slab_middle_A": [{"O": -0.12, "Y": -0.32, "Hf": -0.09}, {"Y": -0.26, "Hf": 0.04, "O": -0.07}]}, "ground_state": {"method": "r²SCAN", "program": "dft", "energy_above_hull_meV_per_atom": 34, "magnetic_order": "none"}, "notes_on_the_results": {"notes": ["Relaxing forms new Hf–O bonds of 2.12 Å in place of severed ones.", "It moves O atoms by up to 2.0 Å, so the values are of a face that has rearranged, and may no longer end as it was cut.", "The surface stress isn't converged with thickness: a thinner slab gives 1.2 N/m."]}, "run_times": {"this_property": ["The learned potential PET-OMat, first guess at the structure, which DFT may not use (22 atoms): 13 s on 4 vCPUs (AMD EPYC).", "The learned potential PET-OMat, screening and relaxations of candidate slabs, 6 runs: from 1.8 min (at most 128 atoms, 1 face) to 8.0 min (at most 128 atoms, 7 faces) on 16 vCPUs (AMD EPYC), summing to 24 min.", "r²SCAN relaxation in a fixed cell (66 atoms, 6 k-points, cell with vacuum, 8 steps): 5.4 min on 4 vCPUs (Intel Xeon 6975P-C).", "r²SCAN relaxation in a fixed cell (110 atoms, 6 k-points, cell with vacuum, 9 steps): 9 s on one H100 GPU.", "r²SCAN single point, 5 runs: from 18 s (22 atoms, 42 k-points) to 2.4 min (110 atoms, 6 k-points, cell with vacuum) on 4 vCPUs, summing to 5.5 min.", "r²SCAN single point, 5 runs: from 69 s (22 atoms, 896 k-points) to 15 min (132 atoms, 40 k-points, cell with vacuum) on 16 vCPUs (AMD EPYC), summing to 25 min.", "r²SCAN single point (176 atoms, 32 k-points, cell with vacuum): 27 s on one H100 GPU.", "r²SCAN single point with band energies, 3 runs (6 k-points, cell with vacuum): from 2.8 min (110 atoms, bands at 14 k-points) to 11 min (176 atoms, bands at 10 k-points) on 16 vCPUs (Intel Xeon), summing to 24 min.", "r²SCAN single point with band energies (22 atoms, 16 k-points, bands at 1 k-point): 11 s on 4 vCPUs (Intel Xeon).", "HSE06 single point (22 atoms, 16 k-points): 31 s on 16 vCPUs (Intel Xeon).", "r²SCAN single point, 4 runs: from 18 s (22 atoms, 36 k-points) to 73 s (66 atoms, 4 k-points, cell with vacuum) on 4 vCPUs (Intel Xeon), summing to 2.9 min.", "r²SCAN single point, 15 runs: from 16 s (66 atoms, 9 k-points, cell with vacuum) to 15 min (176 atoms, 24 k-points, cell with vacuum) on 16 vCPUs, summing to 50 min.", "r²SCAN single point (176 atoms, 30 k-points, cell with vacuum): 12 min on 32 vCPUs (Intel Xeon).", "HSE06 single point, 2 runs (cell with vacuum): 1.7 min (110 atoms, 2 k-points) and 2.6 min (66 atoms, 4 k-points) on 16 vCPUs.", "r²SCAN relaxation in a fixed cell, 4 runs (3 k-points, cell with vacuum): from 1.9 min (110 atoms, 6 steps) to 3.8 min (176 atoms, 7 steps) on 16 vCPUs, summing to 11 min.", "r²SCAN single point with band energies (22 atoms, 3×3×3 k-mesh, bands at 1 k-point): 7 s on 4 vCPUs (Intel Xeon 6975P-C).", "Together these used 45 vCPU-hours and 35 s of an H100.", "These runs were for 8 cuts of its faces together."]}}